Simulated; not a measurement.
{"material": "amorphous Zr₀.₈Mg₀.₂O₁.₈ on monolayer MoS₂", "family": "amorphous insulators on monolayer channels", "design": {"channel": "MoS2", "host": "Zr", "guest": "Mg", "share": 0.2, "nitrogen": 0}, "what": "one periodic stack of amorphous Zr₀.₈Mg₀.₂O₁.₈ and monolayer MoS₂, with two interfaces", "formula": "Mg8Mo12Zr32H8O76S24", "method": "A stack is periodic, with one perfect trigonal prismatic sheet of 12 formula units between the two faces of a film of the insulator. The film was melted and quenched alone by the learned potential PET-MAD, with every mass set to 25 u, and four hydrogens on each face, which extra anions balance (two H₂O in an oxide). Restraints kept it within 21 Å, the anions apart, and each hydrogen on an anion near its face. That potential, with D3's dispersion, laid the sheet on the film and set the stack's height. Then r²SCAN+rVV10 relaxed its atoms for up to about eight steps at Γ, and r²SCAN at one other k-point lined up the sheet and the film's middle by the potentials at their atoms. The insulator's edges are medians over 6 cells of the glass alone, which PET-MAD quenched and r²SCAN relaxed. They are from PBE0 with 1/ε∞ of exact exchange, in one snapshot of PET-MAD's zero-point and 300 K vibrations. The sheet is cut from the 2H crystal, as r²SCAN+rVV10 relaxes that. Its edges are the free sheet's in HSE06, each moved as spin–orbit coupling moves r²SCAN's. The code is our DFT code, but for the crystal, the spin–orbit shifts and the glass's ε∞, which are VASP's.", "check_against_measurements": {"summary": "This method failed its check, against 20 barriers for holes by photoemission on MoS₂ and WS₂ of one or more layers. A change of insulator was 1.31 eV off (root mean square), where 0.5 was allowed and predicting no change gives 1.28. The values were 1.0 eV off, and the worst, one each of TiO₂ and ZnO, 2.5 eV. Three changes of channel on silica were 0.95 eV off, against 0.57. Six conduction edges by internal photoemission were from 0.4 eV too low to 1.4 eV too high. These figures are from before hydrogen was tethered to the anions in the melt. The channel's gap, which the barrier for electrons subtracts, is unchecked, as are the density, the permittivity and the bonds.", "properties": {}}, "caveats": ["The barriers rest on the dipoles of the film's faces, which the potential and the assumed amount of hydrogen set, and the standard errors leave that out. The potential feels no long-range field, and nothing keeps a film unpolarised. So a stack's barriers are for the film's middle, between faces whose own can differ by 2 eV. An insulator that is grown on a sheet may meet it quite differently, and its screening of the sheet's gap isn't included.", "A stack has a gap if r²SCAN gives it over 0.3 eV at its one k-point. The others are averaged in, and the mean is unsound if they are the majority.", "By our own rule, a cell is partly crystallised if its cations' strongest Bragg peak is over half a perfect crystal's. Glassy ones have 0.15 to 0.4 of it, and some lie between.", "The hybrid's gaps of these glasses can miss those of real films by about 2 eV either way. Silica's is 9.9 eV against a measured 8.9 (Afanas'ev and Stesmans, 2000).", "The quick quench leaves defects in some films, such as molecules of water, or silicon with under four anions."], "against_photoemission": "This very pair wasn't compared. In the check's ZrO₂ on monolayer MoS₂, the barrier for holes is 1.51 eV below one group's measured value. In the check's ZrO₂ on multilayer MoS₂, the barrier for holes is 0.23 eV above one group's measured value. Those two groups' measurements conflict by about 1.7 eV, once the calculated change with thickness is allowed for. This design may miss by another amount.", "this_stack": {"electron_barrier_ev": 2.211, "hole_barrier_ev": 1.577, "r2scan_gap_at_one_k_point_ev": 2.131}, "mean_of_all_stacks": {"electron_barrier_ev": 2.257, "hole_barrier_ev": 1.531, "percent_with_a_gap": 100.0}, "partly_crystallised": false, "strongest_bragg_peak_of_the_cations": 0.363, "closest_pair_across_without_hydrogen": {"atoms": "S–O", "angstrom": 3.06}, "hydrogens_on_no_anion": 0, "oxygens_with_two_or_more_hydrogens": 0, "quench_ps": 15.0, "structure_from_learned_potential": {"lattice_angstrom": [[11.0, 0.0, 0.0], [-5.5, 9.526, 0.0], [0.0, 0.0, 24.685]], "sites_fractional": [["Mo", 0.1525, 0.6744, 0.066], ["S", 0.82, 0.3418, 0.0026], ["S", 0.8195, 0.3407, 0.1284], ["Mo", 0.3199, 0.0087, 0.0648], ["S", 0.9852, 0.6735, 0.0032], ["S", 0.9855, 0.6748, 0.129], ["Mo", 0.1517, 0.1752, 0.0641], ["S", 0.8191, 0.8417, 0.0026], ["S", 0.819, 0.8414, 0.1284], ["Mo", 0.3192, 0.5093, 0.0649], ["S", 0.9844, 0.1749, 0.002], ["S", 0.9868, 0.1755, 0.1283], ["Mo", 0.4868, 0.8417, 0.0658], ["S", 0.1523, 0.5087, 0.0025], ["S", 0.153, 0.5078, 0.1286], ["Mo", 0.4864, 0.342, 0.064], ["S", 0.1521, 0.0069, 0.0017], ["S", 0.1522, 0.0096, 0.1267], ["Mo", 0.652, 0.675, 0.0651], ["S", 0.3192, 0.3428, 0.0014], ["S", 0.3191, 0.3424, 0.1265], ["Mo", 0.8195, 0.0085, 0.0656], ["S", 0.4861, 0.6757, 0.0023], ["S", 0.4858, 0.6745, 0.1285], ["Mo", 0.6536, 0.1749, 0.0652], ["S", 0.3195, 0.8408, 0.0028], ["S", 0.3198, 0.8437, 0.1286], ["Mo", 0.8185, 0.5074, 0.0658], ["S", 0.4873, 0.1746, 0.0018], ["S", 0.4867, 0.1762, 0.1275], ["Mo", 0.9851, 0.8406, 0.0653], ["S", 0.654, 0.5096, 0.0018], ["S", 0.6501, 0.5082, 0.1274], ["Mo", 0.9864, 0.3415, 0.0654], ["S", 0.6531, 0.008, 0.0026], ["S", 0.6536, 0.0091, 0.1286], ["O", 0.2235, 0.3612, 0.7971], ["O", 0.3191, 0.9334, 0.3667], ["O", 0.7402, 0.5665, 0.4559], ["O", 0.0288, 0.0783, 0.4379], ["O", 0.1559, 0.9107, 0.2446], ["Mg", 0.8648, 0.8612, 0.6898], ["Zr", 0.8452, 0.3408, 0.4194], ["O", 0.3021, 0.5267, 0.5838], ["O", 0.9465, 0.3188, 0.6967], ["O", 0.5997, 0.602, 0.552], ["O", 0.77, 0.8406, 0.3862], ["O", 0.5489, 0.7195, 0.6316], ["O", 0.7052, 0.0209, 0.5778], ["Zr", 0.8569, 0.1418, 0.6481], ["O", 0.0895, 0.5854, 0.5863], ["Zr", 0.5218, 0.7071, 0.4008], ["O", 0.5113, 0.5018, 0.7996], ["Zr", 0.9018, 0.5466, 0.2914], ["Zr", 0.6989, 0.4846, 0.5297], ["Zr", 0.3629, 0.205, 0.5442], ["O", 0.0411, 0.8198, 0.4063], ["O", 0.1582, 0.0749, 0.33], ["O", 0.8981, 0.049, 0.2918], ["O", 0.1128, 0.6906, 0.3173], ["O", 0.2184, 0.8394, 0.6195], ["Zr", 0.1384, 0.4442, 0.7333], ["O", 0.0986, 0.5867, 0.6878], ["O", 0.0142, 0.1474, 0.5965], ["Zr", 0.1698, 0.0317, 0.4092], ["O", 0.8155, 0.1668, 0.4674], ["O", 0.382, 0.543, 0.4491], ["Zr", 0.3219, 0.2654, 0.3075], ["O", 0.8836, 0.7292, 0.3073], ["Mg", 0.0459, 0.0656, 0.5264], ["O", 0.111, 0.7293, 0.8875], ["O", 0.1611, 0.0182, 0.5763], ["Mg", 0.1266, 0.347, 0.5641], ["O", 0.2019, 0.3677, 0.306], ["Mg", 0.9998, 0.932, 0.2863], ["O", 0.4472, 0.0913, 0.671], ["O", 0.2089, 0.2563, 0.5102], ["Zr", 0.6837, 0.8167, 0.561], ["O", 0.6043, 0.9406, 0.3876], ["O", 0.0081, 0.5515, 0.4272], ["O", 0.7935, 0.4812, 0.3609], ["O", 0.8643, 0.6201, 0.7975], ["O", 0.7013, 0.7237, 0.728], ["O", 0.7765, 0.2022, 0.3492], ["O", 0.6677, 0.9764, 0.6829], ["Zr", 0.1765, 0.7195, 0.3972], ["O", 0.3173, 0.652, 0.3663], ["O", 0.6265, 0.2439, 0.4212], ["Zr", 0.0631, 0.6731, 0.8126], ["O", 0.2045, 0.8334, 0.7704], ["Zr", 0.3601, 0.3247, 0.7488], ["O", 0.3108, 0.7088, 0.245], ["Zr", 0.3529, 0.5913, 0.2907], ["O", 0.9511, 0.0618, 0.6949], ["Mg", 0.3384, 0.6339, 0.5101], ["O", 0.8551, 0.9209, 0.5121], ["O", 0.265, 0.1204, 0.7222], ["O", 0.2032, 0.3102, 0.6981], ["Zr", 0.586, 0.3009, 0.6708], ["Zr", 0.9265, 0.4596, 0.6396], ["Zr", 0.2562, 0.9298, 0.701], ["O", 0.4909, 0.7547, 0.792], ["O", 0.3038, 0.2841, 0.6084], ["O", 0.499, 0.0058, 0.2846], ["Zr", 0.5455, 0.3765, 0.4087], ["Zr", 0.0059, 0.7869, 0.597], ["Zr", 0.2784, 0.8899, 0.5299], ["O", 0.5048, 0.344, 0.4909], ["O", 0.2919, 0.176, 0.2338], ["O", 0.283, 0.0457, 0.478], ["Mg", 0.7763, 0.2136, 0.54], ["O", 0.0636, 0.7685, 0.5226], ["Zr", 0.8255, 0.6875, 0.3868], ["Zr", 0.791, 0.981, 0.4465], ["O", 0.504, 0.4503, 0.6883], ["Zr", 0.2703, 0.6694, 0.6318], ["Zr", 0.6934, 0.5423, 0.7546], ["O", 0.3355, 0.5858, 0.6984], ["O", 0.5489, 0.3151, 0.7539], ["O", 0.5535, 0.3615, 0.5937], ["O", 0.407, 0.8123, 0.5688], ["O", 0.6027, 0.8092, 0.479], ["O", 0.4461, 0.467, 0.2659], ["O", 0.2809, 0.7601, 0.4715], ["O", 0.3984, 0.8433, 0.6826], ["Zr", 0.1362, 0.1228, 0.6545], ["O", 0.8164, 0.3937, 0.5055], ["O", 0.3197, 0.2812, 0.4], ["Zr", 0.2925, 0.8619, 0.2817], ["O", 0.849, 0.5758, 0.5921], ["Mg", 0.7076, 0.9223, 0.3197], ["O", 0.7027, 0.2255, 0.6334], ["O", 0.9598, 0.4021, 0.2749], ["Zr", 0.9766, 0.2562, 0.3139], ["O", 0.4882, 0.2496, 0.3376], ["O", 0.1335, 0.4523, 0.4965], ["Mg", 0.0263, 0.5565, 0.5091], ["Zr", 0.5523, 0.0898, 0.3584], ["Zr", 0.5405, 0.7734, 0.713], ["O", 0.9366, 0.3166, 0.59], ["O", 0.4519, 0.0761, 0.5602], ["O", 0.7756, 0.4731, 0.6929], ["O", 0.5452, 0.7337, 0.3125], ["O", 0.8431, 0.8281, 0.61], ["O", 0.0574, 0.8913, 0.6763], ["Zr", 0.1951, 0.3561, 0.4426], ["Zr", 0.4612, 0.5023, 0.6147], ["O", 0.5888, 0.567, 0.3781], ["O", 0.0983, 0.5187, 0.8003], ["Zr", 0.528, 0.9951, 0.6226], ["O", 0.7558, 0.4902, 0.2347], ["O", 0.0257, 0.3215, 0.3926], ["H", 0.3313, 0.2366, 0.2028], ["H", 0.5466, 0.5084, 0.2621], ["H", 0.2095, 0.0092, 0.2306], ["H", 0.7265, 0.405, 0.2146], ["H", 0.4155, 0.7585, 0.81], ["H", 0.497, 0.5813, 0.8063], ["H", 0.2421, 0.4066, 0.8318], ["H", 0.1431, 0.806, 0.9123]]}, "structure_after_r2scan": {"lattice_angstrom": [[11.0, 0.0, 0.0], [-5.5, 9.526, 0.0], [0.0, 0.0, 24.685]], "sites_fractional": [["Mo", 0.1241, 0.6784, 0.0618], ["S", 0.7917, 0.3458, 0.998], ["S", 0.7911, 0.3443, 0.1242], ["Mo", 0.2912, 0.0124, 0.0613], ["S", 0.957, 0.6777, 0.9986], ["S", 0.9572, 0.6784, 0.125], ["Mo", 0.1242, 0.1785, 0.0608], ["S", 0.7914, 0.8453, 0.998], ["S", 0.7909, 0.845, 0.1246], ["Mo", 0.2913, 0.513, 0.0612], ["S", 0.9578, 0.1789, 0.9978], ["S", 0.9585, 0.1789, 0.1245], ["Mo", 0.4589, 0.8455, 0.0616], ["S", 0.1246, 0.5131, 0.998], ["S", 0.1246, 0.5119, 0.1249], ["Mo", 0.4583, 0.3455, 0.0607], ["S", 0.1242, 0.0112, 0.9977], ["S", 0.1234, 0.0118, 0.1239], ["Mo", 0.6244, 0.6784, 0.061], ["S", 0.2912, 0.3461, 0.9977], ["S", 0.2913, 0.3458, 0.1238], ["Mo", 0.7915, 0.0122, 0.0612], ["S", 0.458, 0.6791, 0.9979], ["S", 0.4585, 0.6785, 0.1247], ["Mo", 0.6247, 0.1781, 0.0609], ["S", 0.2918, 0.8453, 0.999], ["S", 0.2921, 0.8461, 0.1249], ["Mo", 0.7909, 0.512, 0.0616], ["S", 0.4579, 0.1783, 0.9977], ["S", 0.4591, 0.179, 0.124], ["Mo", 0.9576, 0.8447, 0.0612], ["S", 0.6252, 0.5122, 0.9977], ["S", 0.6234, 0.5116, 0.1244], ["Mo", 0.9587, 0.3457, 0.0612], ["S", 0.6248, 0.0114, 0.9979], ["S", 0.6254, 0.0125, 0.1247], ["O", 0.2235, 0.3601, 0.7977], ["O", 0.3389, 0.9206, 0.3638], ["O", 0.8141, 0.6496, 0.477], ["O", 0.0385, 0.0827, 0.4403], ["O", 0.1603, 0.8996, 0.2428], ["Mg", 0.8693, 0.8646, 0.69], ["Zr", 0.8543, 0.3355, 0.4194], ["O", 0.309, 0.5201, 0.5847], ["O", 0.9601, 0.3252, 0.6942], ["O", 0.6021, 0.6042, 0.5535], ["O", 0.788, 0.8362, 0.3903], ["O", 0.5467, 0.7165, 0.6335], ["O", 0.7058, 0.0228, 0.5801], ["Zr", 0.8575, 0.1436, 0.6476], ["O", 0.1019, 0.5613, 0.5865], ["Zr", 0.5352, 0.6998, 0.405], ["O", 0.5147, 0.4992, 0.8016], ["Zr", 0.9075, 0.5428, 0.2975], ["Zr", 0.7157, 0.5017, 0.5305], ["Zr", 0.3844, 0.2119, 0.5419], ["O", 0.0684, 0.8265, 0.4081], ["O", 0.1697, 0.0623, 0.3321], ["O", 0.9097, 0.0402, 0.2936], ["O", 0.1226, 0.6839, 0.3175], ["O", 0.2222, 0.8339, 0.618], ["Zr", 0.1446, 0.4481, 0.7346], ["O", 0.1056, 0.5948, 0.6893], ["O", 0.0336, 0.1781, 0.5974], ["Zr", 0.1797, 0.0361, 0.4132], ["O", 0.8196, 0.1645, 0.4679], ["O", 0.3909, 0.5408, 0.4525], ["Zr", 0.324, 0.2517, 0.3056], ["O", 0.8972, 0.7242, 0.3142], ["Mg", 0.0562, 0.0896, 0.5294], ["O", 0.1072, 0.729, 0.8896], ["O", 0.1599, 0.0214, 0.5756], ["Mg", 0.1082, 0.3732, 0.5677], ["O", 0.2081, 0.3578, 0.305], ["Mg", 0.0126, 0.9218, 0.2892], ["O", 0.433, 0.0878, 0.6671], ["O", 0.2345, 0.2603, 0.5078], ["Zr", 0.6861, 0.8197, 0.5626], ["O", 0.6196, 0.9332, 0.3861], ["O", 0.0127, 0.5544, 0.4251], ["O", 0.7884, 0.4705, 0.3679], ["O", 0.866, 0.6157, 0.7985], ["O", 0.7078, 0.7238, 0.7293], ["O", 0.787, 0.1984, 0.3485], ["O", 0.6737, 0.9672, 0.6845], ["Zr", 0.1916, 0.718, 0.3974], ["O", 0.3249, 0.6382, 0.3685], ["O", 0.6267, 0.2239, 0.4193], ["Zr", 0.065, 0.6729, 0.8139], ["O", 0.2042, 0.8357, 0.7725], ["Zr", 0.361, 0.3222, 0.7505], ["O", 0.3269, 0.7017, 0.2473], ["Zr", 0.3609, 0.5801, 0.2942], ["O", 0.9581, 0.0659, 0.6924], ["Mg", 0.3464, 0.6306, 0.5124], ["O", 0.8643, 0.9411, 0.5178], ["O", 0.2628, 0.1184, 0.7244], ["O", 0.2148, 0.3172, 0.6976], ["Zr", 0.5819, 0.2958, 0.6719], ["Zr", 0.9313, 0.4665, 0.6423], ["Zr", 0.2536, 0.9243, 0.7012], ["O", 0.4985, 0.7573, 0.7949], ["O", 0.3263, 0.2768, 0.6107], ["O", 0.5061, 0.0, 0.2802], ["Zr", 0.55, 0.3554, 0.404], ["Zr", 0.0173, 0.8062, 0.5936], ["Zr", 0.2967, 0.8893, 0.5292], ["O", 0.5305, 0.3527, 0.4881], ["O", 0.2866, 0.1674, 0.2304], ["O", 0.3032, 0.0485, 0.4782], ["Mg", 0.7544, 0.2047, 0.5361], ["O", 0.0868, 0.768, 0.5237], ["Zr", 0.8458, 0.6851, 0.3973], ["Zr", 0.8029, 0.9811, 0.4476], ["O", 0.5091, 0.4533, 0.6906], ["Zr", 0.2797, 0.6685, 0.6328], ["Zr", 0.6952, 0.5406, 0.7549], ["O", 0.3392, 0.5878, 0.7013], ["O", 0.5495, 0.3116, 0.7538], ["O", 0.5744, 0.3698, 0.594], ["O", 0.4159, 0.8086, 0.57], ["O", 0.6145, 0.8097, 0.4803], ["O", 0.4587, 0.4574, 0.2703], ["O", 0.2986, 0.7599, 0.4709], ["O", 0.4018, 0.8448, 0.6859], ["Zr", 0.146, 0.1306, 0.6541], ["O", 0.8147, 0.3957, 0.4995], ["O", 0.3295, 0.2789, 0.3974], ["Zr", 0.3018, 0.8544, 0.2801], ["O", 0.873, 0.5861, 0.5905], ["Mg", 0.725, 0.9002, 0.3221], ["O", 0.6947, 0.2068, 0.6483], ["O", 0.9662, 0.4001, 0.2775], ["Zr", 0.9821, 0.2495, 0.3139], ["O", 0.4907, 0.2343, 0.3337], ["O", 0.1317, 0.4481, 0.494], ["Mg", 0.0266, 0.5598, 0.509], ["Zr", 0.5632, 0.0755, 0.3554], ["Zr", 0.545, 0.77, 0.7156], ["O", 0.9047, 0.3108, 0.5889], ["O", 0.4714, 0.0806, 0.5598], ["O", 0.7758, 0.4737, 0.6919], ["O", 0.5572, 0.7134, 0.3183], ["O", 0.8434, 0.8276, 0.6107], ["O", 0.0611, 0.892, 0.6747], ["Zr", 0.2063, 0.3577, 0.4437], ["Zr", 0.4677, 0.4997, 0.6156], ["O", 0.6146, 0.5632, 0.3944], ["O", 0.1024, 0.52, 0.8016], ["Zr", 0.5316, 0.9944, 0.6279], ["O", 0.7704, 0.4982, 0.2377], ["O", 0.0342, 0.318, 0.3923], ["H", 0.3284, 0.2336, 0.2011], ["H", 0.5587, 0.4985, 0.2641], ["H", 0.2092, 0.9953, 0.2269], ["H", 0.7479, 0.4198, 0.2142], ["H", 0.4328, 0.771, 0.8157], ["H", 0.5016, 0.5785, 0.8102], ["H", 0.2365, 0.4019, 0.8329], ["H", 0.1857, 0.7875, 0.9123]]}, "definitions": "The barrier for holes is the channel's valence edge less the insulator's, and that for electrons is the insulator's conduction edge less the channel's. By our own rule, the glass's valence edge passes over one filled level for every 20 anions, which in oxides usually puts it 0.2 to 0.7 eV under the highest, and with nitrogen can put it further. Its conduction edge passes over up to as many empty levels that are spread over fewer than ten atoms.", "run_times": ["r²SCAN and HSE06 on the channel in our DFT code, 2 runs (3 to 12 atoms): 8 to 30 s each on 16 vCPUs (AMD EPYC, Intel Xeon).", "melt, quench and vibrations of the glass with PET-MAD, 6 runs (98 atoms): 1,348 to 2,539 s each on 4 vCPUs (AMD EPYC).", "r²SCAN relaxation of the glass in our DFT code, 6 runs (98 atoms): 128 to 372 s each on 16 vCPUs (AMD EPYC, Intel Xeon).", "levels of the glass in our DFT code, once with HSE06 and twice with dielectric-dependent PBE0, 6 runs (98 atoms): 221 to 658 s each on 16 vCPUs (AMD EPYC, Intel Xeon).", "melt and quench of the film with PET-MAD, 16 runs (124 atoms): 1,217 to 3,455 s each on 4 vCPUs (AMD EPYC, Intel Xeon).", "relaxation of the sheet on the film with PET-MAD and D3, 16 runs (160 atoms): 345 to 771 s each on 4 vCPUs (AMD EPYC, Intel Xeon).", "r²SCAN+rVV10 relaxation of the stack in our DFT code, 16 runs (160 atoms): 58 to 186 s each on 16 vCPUs (AMD EPYC, Intel Xeon)."]}